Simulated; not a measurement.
{"film": "amorphous In–Ge oxide (In:Ge = 5:1)", "defect": "one added H", "method": "Plane-wave PAW DFT in our DFT code, at the one k-point (¼, ¼, ¼) and at the film's own fixed lattice. r²SCAN found the structures, with the middle of a smooth cutoff at 330 eV in the searches and then at 540 eV. HSE06, DD-PBE0 and HISS are single points at those structures, at 510 eV. DD-PBE0 has 1/ε∞ = 0.26 of exact exchange, by the film's calculated ε∞, and HISS is a double range-separated hybrid. An even number of electrons was relaxed without spin, and then tested for a lower magnetic state in r²SCAN, but in the hybrids only at saddles with a narrow gap. \"HSE06, relaxed\" is no single point, but has each structure converged again in HSE06. At each charge DFT relaxed starting structures about the site, and for a full shell that stayed there a learned potential proposed more. The lowest form at the site was taken, which needn't be the lowest in the cell. Where hops were searched, it then settled, step by step, into any lower minimum that it reaches with its electrons kept, either over less than 0.2 eV or, if that minimum is no hop away, by a way no higher than its lowest hop. Values are for the settled form unless they say otherwise. H was searched throughout one sphere, of radius 3.5 Å about an O, so its forms lie at different places. At +1 it's a hydroxyl. At −1 it was searched as H⁻ on metal, and separately as a hydroxyl beside two electrons that metals trap within 4.2 Å of the H, and a level takes the lower of those in each method unless it says otherwise. That second search mostly began by drawing two metals together as the O between them made way, or by making room for a lone pair on any Sn, Sb or Ge. It had no learned potential, hops or settling, so how fast its form arises is unknown, and charge 0 wasn't started from it. A formation energy has the Fermi level at the conduction edge, counts O from ½O₂ and H from ½H₂ at rest, and has Kumagai and Oba's correction for a charge's images. A level (q/q′) is the Fermi level at which those charges tie. Levels are counted from the same method's conduction edge in the perfect cell, with its atoms at rest, so a negative one is in the gap and a positive one in the band. A hop moves an O or H by over 1.5 Å to another site, or changes what an H is bonded to. It keeps any trapped electrons at every minimum and saddle on its way, and in r²SCAN has a barrier back of at least 0.15 eV. Its barrier is r²SCAN's highest saddle over the start, with no zero-point energy or correction for images. Where it has several, those within 0.1 eV of that one were tested too, and some lower ones, as where its prefactor is large. Its rate adds the waiting time over any of them that lengthens the wait by a quarter or more in some method. An untested one may still be the slowest. A rate is along that one way, and counts no time in any minimum but the start. A hop's end may fall further. A single hop may be undone, so these aren't the activation energies of diffusion. Rates are from harmonic transition-state theory with quantum modes and no thermal expansion, times Skodje and Truhlar's tunnelling factor for a parabolic barrier. A prefactor is one saddle's rate divided by exp(−barrier/kT), so it includes the zero-point energy, which the barrier leaves out. Every method's rate has r²SCAN's prefactor, in which any other mode within 15 cm⁻¹ of zero counts as 15. A site that has no such form, as one that traps nothing, has no value. A hop is a site's lowest of its sort in r²SCAN, even where the defect would sooner ionise. A site has no value where none of that sort was converged, and may have none where its search suggests a lower one, so those that have one needn't be typical. Nor has it one in a method in which the hop is shallow, with a filled level at its start or a counted saddle over the conduction edge or within 0.3 eV of it. Two sites of a cell that give the same values, as where they lead to one form, count once. Each quantity is over the sites that have it in all the methods shown, and a method that lacks over a fifth of its sites isn't shown. Sites are grouped by the metals about the vacant site, the hydroxyl's O or the hydride, and for a level about the O that was taken out.", "film's_making": "The film is modelled by 6 cubic and periodic cells of 155 atoms, with no surface and no hydrogen of their own. They're fully oxidised (In at +3, Ge at +4), so no cation dopes them, and they have no carriers. A learned potential cooled each from a melt, at 30 K/ps from 1,900 to 700 K, at no pressure. Its cations began mixed at random, and cells so small can't show whether they would separate. 1 more of this film's cells was dropped for beginning to crystallise. r²SCAN relaxed the cells to zero pressure, though a cube keeps a shear stress, mostly of 1 to 2 GPa, and aged them: it put a vacancy (neutral, and +2) or a proton at each O, or a hydride beside each metal atom, relaxed, undid that and relaxed again, and kept forms that were over 0.04 eV lower with no O–O or metal–metal bond. A wider search can still find lower ones. A sputtered or ALD film isn't made so, and its structure may differ.", "known_errors": {"levels": "A random sample of defects was repeated, across some tens of amorphous oxides of In or Sn with various other cations. At the same structures, 34 r²SCAN levels differed in VASP by 0.03 eV, and 70 formation energies by 0.05 (root mean squares; 2 and 4% of the gap). From each method's conduction edge, 136 levels lay on average 0.53 eV higher in r²SCAN than in the RPA with G₀W₀'s edge, and 0.38 higher in HSE06 (20 and 14% of G₀W₀'s gap). DD-PBE0's and HISS's differed from the RPA's by 2 and 4% of it (root mean squares), though their gaps are 19 and 23% wider. None of those was a one-electron level, or that of a hydroxyl's own search. At 16 sites in ten oxides with other cations than In, Ga and Zn, about 50% more starts were added to r²SCAN's search for a hydroxyl at −1. Fourteen kept their energy within 0.05 eV. One came out 0.09 eV higher, and one 0.74 lower, which lowers its level by about a third of r²SCAN's gap. The following tests are of the same methods in amorphous In–Ga–Zn oxides. At 34 sites r²SCAN's search was repeated with twice the effort and another seed. Of their 60 forms, 49 kept their energy within 0.05 eV. Seven came out lower, by up to 0.4 eV (about 30% of r²SCAN's gap), and four higher, by up to 0.75. Forms in five compositions were relaxed again in cells eight times as large, in r²SCAN at the lower cutoff and with no new search. Some bare vacancies then gave their electrons to the band, and fell by 0.4 to 1.5 eV (30% of r²SCAN's gap or more), so the small cell can hold forms that a film wouldn't. They were all three neutral ones whose filled level lay within 0.3 eV of the conduction edge, three of 13 from there to 0.7, and seven of nine at +1 within 0.6, but none of 13 deeper forms. With electrons kept at the defect, 39 levels moved by 0.05 eV (root mean square; 4% of that gap), and 81 formation energies by 0.06, but 20 others, in which more than five atoms move over 0.5 Å, by 0.18 (15%). Those tests were made before the hydroxyl was searched at −1. With about twice the starts its energy stayed within 0.05 eV at 17 of 24 sites, fell at six, by up to 0.3 eV (about 25% of r²SCAN's gap), and rose at one, by 0.4. A site then also starts from the whole cell's other minima, which lowered about one in eight, by a median of 0.3 eV and up to 1.2. Others may be missed by as much. In cells eight times as large, 20 forms with two electrons trapped beside one H were relaxed again too. Five of the nine whose filled level lay over r²SCAN's conduction edge or within 0.3 eV of it gave them to the band, but none of 11 deeper ones. With their electrons kept, their levels moved by 0.05 eV (root mean square; 3% of r²SCAN's gap). With the hydroxyl, 13 r²SCAN levels differed in VASP by 0.02 eV (2% of the gap), and 11 lay on average 0.57 eV over the RPA's, HSE06's 0.36 over, DD-PBE0's 0.04 under and HISS's 0.06 over (19, 12, 1 and 2% of G₀W₀'s gap). The correction for images puts its whole charge at the H, which by a model of two point charges lowers its level by about 0.02 eV.", "hops": "A random sample of defects was repeated, across some tens of amorphous oxides of In or Sn with various other cations. At the same structures, 55 r²SCAN barriers differed in VASP by 0.04 eV (root mean square; 5% of their mean). Against the RPA at the same structures, 227 barriers differed by 14% of their mean in r²SCAN, 8% in HSE06, 7% in DD-PBE0 and 18% in HISS (root mean squares). On average r²SCAN's were 7% lower, and HISS's 7% higher. The following tests are of the same methods in amorphous In–Ga–Zn oxides, and not in this film. At 34 sites r²SCAN's search was repeated with twice the effort and another seed. Of their 50 lowest barriers, 37 stayed within 0.05 eV. The rest moved by a median of 24%, and three several-fold, mostly as the defect began in another form. At the full cutoff and with opposite finite differences, 12 hops' r²SCAN prefactors moved by 0.08 of a decade (root mean square; 20%), but the harmonic approximation itself wasn't tested. Converged again in cells eight times as large, in r²SCAN at the lower cutoff, 61 barriers moved by 0.10 eV (root mean square; 12% of their mean), and most where the defect rearranges the film widely. Nine more had saddles whose filled level lay over r²SCAN's conduction edge or within 0.3 eV of it, and at least four of those ionised. Even with their electrons kept at the defect, the nine fell by 25% on average (17% in HSE06 at those structures), and two by over 75%. "}, "lab_check": {"levels": "Nothing that this method gives for defects in this film has been checked against measurements. Against six measured amorphous oxides with Sn or Mg, HSE06's gaps were on average 31% too narrow, and HISS's and DD-PBE0's 12 and 15% off (root mean squares). What follows is of the same method in oxides of In, Ga and Zn alone. We found no measured thermodynamic level or formation energy of this defect in an amorphous film, so those and their trends with composition are unchecked. r²SCAN and HSE06 make H a shallow donor in crystalline ZnO, In₂O₃ and β-Ga₂O₃, as H or muonium is observed to be, while DD-PBE0 and HISS put its (+1/−1) level 0.3 eV under β-Ga₂O₃'s conduction edge. In dense amorphous InGaZnO₄ each method makes the lowest H⁺ stabler than the lowest H⁻ up to the conduction edge, in all eight cells, and in HSE06 no neutral atom was stable at any of 58 sites, as measured carriers and muons imply. A hydroxyl beside two trapped electrons, which was searched after that check, is stabler than the cell's lowest H⁺ at the edge in one of them in DD-PBE0 and HISS, and in none in r²SCAN or HSE06. With no bar set, H⁻'s filled level there (at the 50 or so sites where it stood out from the valence band) was on average 27% shallower in HSE06 than a measured state that grows with H but may be OH's, and 3 to 6% deeper in HISS and DD-PBE0. Five of hydrogen's harmonic wavenumbers in crystalline ZnO and In₂O₃ were 5.3% from measured ones in r²SCAN (root mean square, with the stretches' anharmonicity taken out), which just misses our bar of 5%. HSE06's gap of amorphous InGaZnO₄ is 21% under measured ones, and DD-PBE0's and HISS's are 8 to 9% over.", "hops": "Nothing that this method gives for defects in this film has been checked against measurements. Against six measured amorphous oxides with Sn or Mg, HSE06's gaps were on average 31% too narrow, and HISS's and DD-PBE0's 12 and 15% off (root mean squares). What follows is of the same method in oxides of In, Ga and Zn alone. We found no measurement of single hops in a film, or of H⁻'s, so only H⁺'s long-range diffusion was tested. For H⁺ in crystalline In₂O₃, HSE06's diffusivity at 450 °C was 6 times the measured one, within our bar of 30 times, but its activation energy was 44% (0.21 eV) too high, which misses our bar of 25%. In amorphous InGaZnO₄, HSE06's diffusivity (a geometric mean of eight cells) was off from four measured ones by a factor of 12 (from the logarithms' root mean square), within the bar of 30, being about 12 times too low at 100 °C and 19 times too high at 400. Its activation energy was 54% (0.44 eV) over the slope through those four, which misses the bar of 25%, and the other methods' were 46 to 68% over. The search was widened after the first comparison, in which HSE06 had a factor of 14 and 61%. The four are from one study, by way of a later paper's figure, of films rich in H whose ratio we took to be 1:1:1, and don't lie on one line: deuterium's slope up to 200 °C is 0.89 eV, and H's from 300 °C is 1.29. In crystalline ZnO, where we set no bar as measured slopes disagree, HSE06's diffusivity at 300 °C was about 85 times two measured ones, which traps may lower. Models of films' anneals and transistors' drift that were built on like calculations have missed their tests against measurements."}, "density_g/cm³": 6.45, "sites": "18 in 6 cells, each chosen at random, apart from its cell's others", "of_which_are_in_a_lower_form_of_their_cell,_to_which_the_defect_led,_and_needn't_be_typical": 1, "mean_gap_eV": {"r²SCAN": 1.25, "HSE06": 2.22, "DD-PBE0": 3.01, "HISS": 3.15, "HSE06, relaxed": 2.29}, "sites_that_trap_no_further_electrons_in_r²SCAN,_which_alone_searched_them": 0, "other_sites_by_their_stable_charge_at_the_conduction_edge,_before_any_hop": {"r²SCAN": {"+1": 18}, "HSE06": {"+1": 18}, "DD-PBE0": {"+1": 18}, "HISS": {"+1": 18}, "HSE06, relaxed": {"+1": 17}}, "sites_whose_lowest_way_out_found_in_r²SCAN_is_to_ionise,_by_charge": {"−1": 7}, "the level (+1/−1) from the conduction edge, in eV": {"sites": 17, "mean": {"r²SCAN": 1.07, "HSE06": 0.92, "DD-PBE0": 0.59, "HISS": 0.6, "HSE06, relaxed": 0.88}, "standard_deviation": {"r²SCAN": 0.16, "HSE06": 0.18, "DD-PBE0": 0.18, "HISS": 0.21, "HSE06, relaxed": 0.18}, "least": {"r²SCAN": 0.76, "HSE06": 0.61, "DD-PBE0": 0.26, "HISS": 0.22, "HSE06, relaxed": 0.57}, "most": {"r²SCAN": 1.35, "HSE06": 1.18, "DD-PBE0": 0.84, "HISS": 0.91, "HSE06, relaxed": 1.14}, "note": "At 6 of those 17 sites it rests on a form that is shallow in r²SCAN, with a filled level over the conduction edge or within 0.3 eV of it, and half or more of such forms ionised in a larger cell of an In–Ga–Zn oxide."}, "the level (+1/−1) from the conduction edge once each charge has made the most downhill of its lowest few hops, if any, in eV": {"sites": 17, "mean": {"r²SCAN": 1.08, "HSE06": 0.94, "DD-PBE0": 0.6, "HISS": 0.62, "HSE06, relaxed": 0.89}, "standard_deviation": {"r²SCAN": 0.15, "HSE06": 0.17, "DD-PBE0": 0.17, "HISS": 0.2, "HSE06, relaxed": 0.17}, "least": {"r²SCAN": 0.82, "HSE06": 0.65, "DD-PBE0": 0.31, "HISS": 0.24, "HSE06, relaxed": 0.6}, "most": {"r²SCAN": 1.35, "HSE06": 1.18, "DD-PBE0": 0.84, "HISS": 0.9, "HSE06, relaxed": 1.14}, "note": "At 6 of those 17 sites it rests on a form that is shallow in r²SCAN, with a filled level over the conduction edge or within 0.3 eV of it, and half or more of such forms ionised in a larger cell of an In–Ga–Zn oxide."}, "the formation energy at charge +1, in eV": {"sites": 17, "mean": {"r²SCAN": -1.3, "HSE06": -1.16, "DD-PBE0": -0.83, "HISS": -0.81, "HSE06, relaxed": -1.11}, "standard_deviation": {"r²SCAN": 0.26, "HSE06": 0.3, "DD-PBE0": 0.3, "HISS": 0.37, "HSE06, relaxed": 0.28}, "least": {"r²SCAN": -1.87, "HSE06": -1.9, "DD-PBE0": -1.58, "HISS": -1.81, "HSE06, relaxed": -1.76}, "most": {"r²SCAN": -0.85, "HSE06": -0.63, "DD-PBE0": -0.29, "HISS": -0.21, "HSE06, relaxed": -0.57}, "HSE06's_mean_by_the_metals": {"In2": "-1.01 at 4 sites", "In3": "-1.21 at 13 sites"}}, "the formation energy at charge −1, in eV": {"sites": 17, "mean": {"r²SCAN": 0.85, "HSE06": 0.7, "DD-PBE0": 0.36, "HISS": 0.4, "HSE06, relaxed": 0.65}, "standard_deviation": {"r²SCAN": 0.33, "HSE06": 0.35, "DD-PBE0": 0.35, "HISS": 0.37, "HSE06, relaxed": 0.34}, "least": {"r²SCAN": 0.36, "HSE06": 0.18, "DD-PBE0": -0.16, "HISS": -0.08, "HSE06, relaxed": 0.15}, "most": {"r²SCAN": 1.4, "HSE06": 1.32, "DD-PBE0": 0.98, "HISS": 1.14, "HSE06, relaxed": 1.27}, "note": "At 6 of those 17 sites it rests on a form that is shallow in r²SCAN, with a filled level over the conduction edge or within 0.3 eV of it, and half or more of such forms ionised in a larger cell of an In–Ga–Zn oxide."}, "the highest filled Kohn–Sham level with over 8% on H, where that is near or over the valence edge, at charge −1, from the conduction edge, in eV": {"sites": 13, "mean": {"r²SCAN": -0.93, "HSE06": -1.74, "DD-PBE0": -2.51, "HISS": -2.54, "HSE06, relaxed": -1.8}, "standard_deviation": {"r²SCAN": 0.16, "HSE06": 0.17, "DD-PBE0": 0.18, "HISS": 0.2, "HSE06, relaxed": 0.17}, "least": {"r²SCAN": -1.17, "HSE06": -2.05, "DD-PBE0": -2.83, "HISS": -2.96, "HSE06, relaxed": -2.12}, "most": {"r²SCAN": -0.65, "HSE06": -1.43, "DD-PBE0": -2.2, "HISS": -2.25, "HSE06, relaxed": -1.51}, "HSE06's_mean_by_the_metals": {"In": "-1.78 at 3 sites", "In2": "-1.76 at 9 sites"}, "note": "It leaves out any site whose level is buried in the valence band in one of these methods, and so may be too shallow."}, "the trapped electrons' Kohn–Sham level, where it's the highest filled one, at charge −1, from the conduction edge, in eV": {"sites": 16, "mean": {"r²SCAN": -0.35, "HSE06": -0.93, "DD-PBE0": -1.67, "HISS": -1.52, "HSE06, relaxed": -1.06}, "standard_deviation": {"r²SCAN": 0.25, "HSE06": 0.33, "DD-PBE0": 0.34, "HISS": 0.41, "HSE06, relaxed": 0.26}, "least": {"r²SCAN": -0.63, "HSE06": -1.31, "DD-PBE0": -2.06, "HISS": -1.98, "HSE06, relaxed": -1.47}, "most": {"r²SCAN": 0.11, "HSE06": -0.31, "HISS": -0.72, "HSE06, relaxed": -0.6}, "note": "It leaves out any site whose level is buried in the valence band in one of these methods, and so may be too shallow. At 7 of those 16 sites it rests on a form that is shallow in r²SCAN, with a filled level over the conduction edge or within 0.3 eV of it, and half or more of such forms ionised in a larger cell of an In–Ga–Zn oxide."}, "the level (+1/−1) from the conduction edge with H⁻ alone at −1, in eV": {"sites": 18, "mean": {"r²SCAN": 1.43, "HSE06": 1.31, "DD-PBE0": 0.97, "HISS": 0.95, "HSE06, relaxed": 1.26}, "standard_deviation": {"r²SCAN": 0.16, "HSE06": 0.19, "DD-PBE0": 0.19, "HISS": 0.23, "HSE06, relaxed": 0.19}, "least": {"r²SCAN": 1.15, "HSE06": 0.94, "DD-PBE0": 0.59, "HISS": 0.52, "HSE06, relaxed": 0.89}, "most": {"r²SCAN": 1.72, "HSE06": 1.67, "DD-PBE0": 1.34, "HISS": 1.45, "HSE06, relaxed": 1.6}}, "the formation energy at charge −1 with H⁻ alone, in eV": {"sites": 18, "mean": {"r²SCAN": 1.56, "HSE06": 1.46, "DD-PBE0": 1.11, "HISS": 1.09, "HSE06, relaxed": 1.41}, "standard_deviation": {"r²SCAN": 0.23, "HSE06": 0.25, "DD-PBE0": 0.25, "HISS": 0.29, "HSE06, relaxed": 0.25}, "least": {"r²SCAN": 1.22, "DD-PBE0": 0.65, "HISS": 0.55, "HSE06, relaxed": 0.96}, "most": {"r²SCAN": 2.03, "HSE06": 1.91, "DD-PBE0": 1.57, "HISS": 1.61, "HSE06, relaxed": 1.87}, "HSE06's_mean_by_the_metals": {"Ge": "1.66 at 4 sites", "In": "1.23 at 3 sites", "In2": "1.46 at 10 sites"}}, "the energy at charge −1 of the hydroxyl beside trapped electrons, over H⁻'s, in eV": {"sites": 17, "mean": {"r²SCAN": -0.71, "HSE06": -0.74, "DD-PBE0": -0.73, "HISS": -0.65, "HSE06, relaxed": -0.75}, "standard_deviation": {"r²SCAN": 0.37, "HSE06": 0.43, "DD-PBE0": 0.43, "HISS": 0.52, "HSE06, relaxed": 0.42}, "least": {"r²SCAN": -1.43, "HSE06": -1.42, "DD-PBE0": -1.42, "HISS": -1.42, "HSE06, relaxed": -1.42}, "most": {"r²SCAN": 0.12, "HSE06": 0.43, "DD-PBE0": 0.46, "HISS": 0.83, "HSE06, relaxed": 0.4}, "note": "At 7 of those 17 sites it rests on a form that is shallow in r²SCAN, with a filled level over the conduction edge or within 0.3 eV of it, and half or more of such forms ionised in a larger cell of an In–Ga–Zn oxide."}, "the barrier of the lowest hop found at charge +1 (the proton moves to another O), in eV": {"sites": 15, "mean": {"r²SCAN": 0.65, "HSE06": 0.69, "DD-PBE0": 0.7, "HISS": 0.79, "HSE06, relaxed": 0.68}, "standard_deviation": {"r²SCAN": 0.27, "HSE06": 0.31, "DD-PBE0": 0.32, "HISS": 0.41, "HSE06, relaxed": 0.29}, "least": {"r²SCAN": 0.25, "HSE06": 0.3, "DD-PBE0": 0.31, "HISS": 0.39, "HSE06, relaxed": 0.3}, "most": {"r²SCAN": 1.25, "HSE06": 1.51, "DD-PBE0": 1.55, "HISS": 1.97, "HSE06, relaxed": 1.38}, "HSE06's_mean_by_the_metals": {"In2": "0.44 at 3 sites", "In3": "0.75 at 12 sites"}}, "log10 of the rate per second of the lowest hop found at charge +1 (the proton moves to another O), at 100 °C": {"sites": 16, "mean": {"r²SCAN": 6.1, "HSE06": 5.6, "DD-PBE0": 5.5, "HISS": 4.3, "HSE06, relaxed": 5.8}, "standard_deviation": {"r²SCAN": 3.5, "HSE06": 3.9, "DD-PBE0": 4.0, "HISS": 5.0, "HSE06, relaxed": 3.6}}, "log10 of the rate per second of the lowest hop found at charge +1 (the proton moves to another O), at 250 °C": {"sites": 15, "mean": {"r²SCAN": 8.0, "HSE06": 7.6, "DD-PBE0": 7.5, "HISS": 6.7, "HSE06, relaxed": 7.8}, "standard_deviation": {"r²SCAN": 2.4, "HSE06": 2.7, "DD-PBE0": 2.8, "HISS": 3.5, "HSE06, relaxed": 2.5}}, "log10 of the rate per second of the lowest hop found at charge +1 (the proton moves to another O), at 400 °C": {"sites": 15, "mean": {"r²SCAN": 9.2, "HSE06": 8.9, "DD-PBE0": 8.8, "HISS": 8.2, "HSE06, relaxed": 9.0}, "standard_deviation": {"r²SCAN": 1.8, "HSE06": 2.0, "DD-PBE0": 2.1, "HISS": 2.7, "HSE06, relaxed": 1.9}, "note": "At 1 of the 18 sites the hop is too fast for the theory in some method, and the mean takes its formula's rate all the same, up to kT/h."}, "the barrier of the lowest hop found at charge −1 (H moves among the metals), in eV": {"sites": 13, "mean": {"r²SCAN": 0.78, "HSE06": 0.8, "DD-PBE0": 0.8, "HISS": 0.88, "HSE06, relaxed": 0.8}, "standard_deviation": {"r²SCAN": 0.27, "HSE06": 0.3, "DD-PBE0": 0.31, "HISS": 0.36, "HSE06, relaxed": 0.3}, "least": {"r²SCAN": 0.42, "HSE06": 0.48, "DD-PBE0": 0.48, "HISS": 0.51, "HSE06, relaxed": 0.48}, "most": {"r²SCAN": 1.4, "HSE06": 1.49, "DD-PBE0": 1.5, "HISS": 1.63, "HSE06, relaxed": 1.5}, "HSE06's_mean_by_the_metals": {"Ge": "0.68 at 4 sites", "In": "0.88 at 3 sites", "In2": "0.83 at 6 sites"}, "note": "In r²SCAN the defect would probably ionise first at 6 of them."}, "log10 of the rate per second of the lowest hop found at charge −1 (H moves among the metals), at 100 °C": {"sites": 12, "mean": {"r²SCAN": 3.3, "HSE06": 3.0, "DD-PBE0": 2.9, "HISS": 1.8, "HSE06, relaxed": 3.0}, "standard_deviation": {"r²SCAN": 3.7, "HSE06": 3.9, "DD-PBE0": 4.0, "HISS": 4.7, "HSE06, relaxed": 3.9}}, "log10 of the rate per second of the lowest hop found at charge −1 (H moves among the metals), at 250 °C": {"sites": 12, "mean": {"r²SCAN": 6.1, "HSE06": 5.9, "DD-PBE0": 5.8, "HISS": 5.1, "HSE06, relaxed": 5.9}, "standard_deviation": {"r²SCAN": 2.6, "HSE06": 2.8, "DD-PBE0": 2.8, "HISS": 3.3, "HSE06, relaxed": 2.7}}, "log10 of the rate per second of the lowest hop found at charge −1 (H moves among the metals), at 400 °C": {"sites": 12, "mean": {"r²SCAN": 7.7, "HSE06": 7.5, "DD-PBE0": 7.5, "HISS": 6.9, "HSE06, relaxed": 7.5}, "standard_deviation": {"r²SCAN": 2.1, "HSE06": 2.2, "DD-PBE0": 2.2, "HISS": 2.5, "HSE06, relaxed": 2.1}}, "the barrier of the lowest hop found at charge −1 (from H on metal to a hydroxyl), in eV": {"sites": 5, "mean": {"r²SCAN": 0.58, "HSE06": 0.63, "DD-PBE0": 0.64, "HISS": 0.75, "HSE06, relaxed": 0.64}, "standard_deviation": {"r²SCAN": 0.24, "HSE06": 0.28, "DD-PBE0": 0.28, "HISS": 0.33, "HSE06, relaxed": 0.27}, "least": {"r²SCAN": 0.26, "HSE06": 0.23, "DD-PBE0": 0.23, "HISS": 0.23, "HSE06, relaxed": 0.24}, "most": {"r²SCAN": 0.88, "HSE06": 0.89, "DD-PBE0": 0.91, "HISS": 1.04, "HSE06, relaxed": 0.9}, "note": "In r²SCAN the defect would probably ionise first at 2 of them."}, "log10 of the rate per second of the lowest hop found at charge −1 (from H on metal to a hydroxyl), at 100 °C": {"sites": 5, "mean": {"r²SCAN": 5.4, "HSE06": 4.9, "DD-PBE0": 4.7, "HISS": 3.2, "HSE06, relaxed": 4.7}, "standard_deviation": {"r²SCAN": 2.5, "HSE06": 2.9, "DD-PBE0": 3.0, "HISS": 3.6, "HSE06, relaxed": 2.8}}, "log10 of the rate per second of the lowest hop found at charge −1 (from H on metal to a hydroxyl), at 250 °C": {"sites": 5, "mean": {"r²SCAN": 7.5, "HSE06": 7.1, "DD-PBE0": 6.9, "HISS": 5.9, "HSE06, relaxed": 7.0}, "standard_deviation": {"r²SCAN": 1.7, "HSE06": 2.0, "DD-PBE0": 2.0, "HISS": 2.4, "HSE06, relaxed": 1.9}}, "log10 of the rate per second of the lowest hop found at charge −1 (from H on metal to a hydroxyl), at 400 °C": {"sites": 5, "mean": {"r²SCAN": 8.6, "HSE06": 8.3, "DD-PBE0": 8.2, "HISS": 7.4, "HSE06, relaxed": 8.2}, "standard_deviation": {"r²SCAN": 1.2, "HSE06": 1.4, "DD-PBE0": 1.5, "HISS": 1.8, "HSE06, relaxed": 1.4}}}